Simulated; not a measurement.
{"formula": "RbBaMnO4", "space_group": "Pnma", "property": "refractive index and optical absorption", "method": {"name": "r²SCAN+U by independent particles, moved to HSE06's gap, without excitons, local fields, phonons or spin–orbit coupling", "program": "dft", "known_error": "We have no test on magnets, and in our tests on 54 other crystals with direct gaps over 1.2 eV, it missed the refractive index measured below the gap by 3% on average."}, "notes": ["In a magnet one shift for all transitions is crude, and those within an ion's own shell, which colour many such crystals, are missing.", "The onsets share the error of HSE06's gap. In our tests on 44 magnetic insulators of 3d metals, HSE06 missed the measured gap, mostly an edge of absorption, by 0.7 eV on average, and was usually too wide.", "The remaining notes are on the crystal's structure and ground state.", "In our tests on oxides, the gap in r²SCAN with a U missed measured ones by 0.5 eV on average, and was about as often too wide as too narrow.", "r²SCAN+U can choose the wrong magnetic order, or give one to a crystal that really has none."], "caution": "The crystal's structure or ground state is in some doubt; see the notes after the results.", "values": {"refractive_index_at_long_wavelengths": 1.9, "electronic_permittivity": 3.61, "refractive_index_at_589_nm": 1.95, "refractive_index_at_589_nm_by_polarisation": {"along a": 1.95, "along b": 1.96, "along c": 1.95}, "birefringence_at_long_wavelengths": 0.007, "birefringence_at_589_nm": 0.012, "abbe_number": 21, "onset_of_direct_absorption_at_1_per_μm_eV": 3.58, "onset_above_band_gap_eV": 0.08, "onset_of_direct_absorption_at_10_per_μm_eV": 3.82, "direct_absorption_at_589_nm_per_μm": 0, "efficiency_of_an_ideal_solar_cell_0.5_μm_thick_by_direct_absorption_percent": 1.0}, "structure": {"cell": {"a": 7.905, "b": 5.876, "c": 10.315}, "sites": [["Rb", "4c", 0.1547, 0.25, 0.0852], ["Ba", "4c", 0.4939, 0.25, 0.8075], ["Mn", "4c", 0.2303, 0.25, 0.4165], ["O", "4c", 0.0171, 0.25, 0.4204], ["O", "4c", 0.303, 0.25, 0.5714], ["O", "8d", 0.2039, 0.5122, 0.8392]], "relaxed_in": "r²SCAN+U (U = 1.7 eV on Mn)", "starting_structure": "a calculated one from the Materials Project"}, "ground_state": {"method": "r²SCAN+U", "program": "dft", "energy_above_hull_meV_per_atom": 0, "magnetic_order": "ferromagnetic", "kind_of_order_is_decided_in_this_method": false}, "notes_on_the_results": {"notes": ["Every transition is moved up by 1.40 eV, which makes the least direct gap 3.56 eV, as in HSE06. The band gap in HSE06 is 3.50 eV, and without phonons nothing is absorbed between the two.", "The transition across r²SCAN+U's least direct gap, at Γ, is forbidden or nearly so: its Kane energy 2|p|²/m is under 0.01 eV. The first transition at that point whose mean Kane energy is 1 eV or more lies 1.98 eV higher.", "The polarisations' onsets lie close together: their spread, from where one reaches 1 per μm to where all do, is 0.04 eV.", "Up to 11 eV, the mean ε₂, smoothed, has 6 peaks, of which the lowest in energy and the most prominent are 1.9 at 4.0 eV, 3.7 at 6.5 eV, 5.6 at 7.6 eV and 5.2 at 8.6 eV.", "The remaining notes are on the crystal's structure and ground state.", "The magnetic order is undecided, since the lowest states are too close to rank with confidence.", "The gap depends on the order: in r²SCAN+U and on the same k-points, another state, with opposed spins and no net moment, has a gap that is 0.11 eV wider."]}, "run_times": {"this_property": ["HSE06 single point with band energies (28 atoms, 18 k-points, bands at 8 k-points, spin-polarised): 2.0 min on 16 vCPUs (Intel Xeon).", "r²SCAN+U single point with independent-particle optics, 2 runs (28 atoms, 90 k-points, spin-polarised): 74 s (1 k-point for the optics, 83 empty bands) and 26 min (136 empty bands) on 16 vCPUs (AMD EPYC).", "Together these used 7.7 vCPU-hours."]}}